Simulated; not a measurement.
{"formula": "CoSbTe", "space_group": "P2/m", "property": "relaxed structure and formation energy", "method": {"name": "r²SCAN", "program": "dft", "known_error": "On magnetic metals in our tests, it missed measured formation enthalpies by 0.08 eV per atom and volumes by 2% on average. Its competing phases and elements may have used any of our builds. Put on one zero, their energies agreed within 0.13 meV per atom in nine of ten, but about one magnetic run in fifty ended in another state."}, "notes": ["A learned potential took the relaxation's first steps, and DFT finished it. No distortion of lower symmetry was looked for, except any that an order of spins or orbitals brings, so the crystal may be unstable against one.", "The values with spin–orbit coupling rest on a further run, with no atom moved and the spins started along c. All the others leave it out.", "The hull is built from a list of measured and predicted phases of these elements, in the same method. Most of those were relaxed by a learned potential and then loosely by DFT, which in a few left the potential's cell as it was.", "In our tests the cohesive energies of 22 transition metals missed by 0.4 eV per atom on average, and a compound carries its elements' errors in proportion.", "The states at the Fermi level are averaged over about 0.1 eV.", "A label such as Co1 counts that element's sites, in the structure's order.", "r²SCAN can give a metal moments that are too large, or that the real one lacks, and can choose the wrong order."], "values": {"formation_energy_eV_per_atom": -0.137, "energy_above_hull_meV_per_atom": 42, "cohesive_energy_eV_per_atom": 3.32, "band_gap_eV": 0.0, "states_at_fermi_level_per_eV_per_atom": 0.22, "unenhanced_sommerfeld_coefficient_mJ_per_K2_per_mol_of_atoms": 0.53, "density_g_per_cm3": 8.14, "volume_Å3_per_atom": 20.97, "magnetic_order": "ferromagnetic", "kind_of_order_is_decided_in_this_method": true, "net_moment_μB_per_formula_unit": 0.21, "formation_energy_with_spin_orbit_eV_per_atom": -0.131, "band_gap_with_spin_orbit_eV": 0.0, "states_at_fermi_level_with_spin_orbit_per_eV_per_atom": 0.23, "dimensions_of_bonding": 3, "is_polar": false, "nearest_neighbours_Å": {"Co–Te": 2.5, "Co–Sb": 2.56}, "neighbours": {"Co1": "4 Te at 2.56 Å and 2 Sb at 2.56 Å", "Co2": "2 Te at 2.50 Å and 4 Sb at 2.57 Å", "Sb": "3 Co (1 at 2.56 and 2 at 2.57 Å) and 1 Sb at 2.84 Å", "Te": "3 Co (1 at 2.50 and 2 at 2.56 Å) and 1 Te at 2.97 Å"}, "shortest_distances_of_other_pairs_Å": {"Co–Co": 3.81}, "lowest_mixture_of_other_formulas": [{"formula": "Co4Sb3Te5", "space_group": "Pm", "share_of_atoms": 0.8, "formation_energy_eV_per_atom": -0.167, "structure_is_from": "our own calculations"}, {"formula": "CoSb3", "space_group": "Im-3", "share_of_atoms": 0.178, "formation_energy_eV_per_atom": -0.142, "structure_is_from": "the Materials Project"}, {"formula": "Co", "share_of_atoms": 0.022}], "energy_above_that_mixture_meV_per_atom": 21}, "measured": ["Measured on CoSbTe (marcasite type, Pnnm): density 8.11 g/cm³ (298 K, X-ray density)."], "structure": {"cell": {"a": 5.298, "b": 3.809, "c": 6.235, "beta": 90.94}, "sites": [["Co", "1a", 0, 0, 0], ["Co", "1h", 0.5, 0.5, 0.5], ["Sb", "2m", 0.2175, 0, 0.6359], ["Te", "2n", 0.2785, 0.5, 0.143]], "relaxed_in": "r²SCAN", "before_relaxation": {"source": "a calculated one from the Materials Project", "space_group": "P2/m", "cell": {"a": 5.269, "b": 3.811, "c": 6.231, "beta": 91.22}, "sites": [["Co", "1a", 0, 0, 0], ["Co", "1h", 0.5, 0.5, 0.5], ["Sb", "2m", 0.2188, 0, 0.6362], ["Te", "2n", 0.2762, 0.5, 0.1432]]}}, "notes_on_the_results": {"notes": ["Through its 4 Te, Co1 shares edges with 2 Co, and corners with 4 Co (Co–Te–Co 125°). Through its 2 Te, Co2 shares corners with 4 Co (Co–Te–Co 125°). That count leaves out Sb.", "The formation energy is relative to ferromagnetic fcc Co (lower in r²SCAN than its usual form), rhombohedral Sb and trigonal Te.", "The crystal lies 42 meV per atom above another structure of this formula, one built by analogy with a form of FeSbTe, in space group P2_1/c. That structure has a formation energy of −0.179 eV per atom and 20.9 Å³ per atom, and is listed with 12 atoms in its primitive cell. On its own mesh of k-points, that structure's gap is zero in r²SCAN.", "Its electrons could fill whole bands, but these overlap the next by at least 1.94 eV."]}, "run_times": {"relaxation_and_ground_state": ["r²SCAN single point, 12 runs (6 atoms): from 10 s (72 k-points, spin-polarised) to 24 s (320 k-points, spin-polarised, light settings) on 4 vCPUs (AMD EPYC), summing to 3.2 min.", "r²SCAN single point, 9 runs (spin-polarised): from 9 s (12 atoms, 120 k-points, light settings) to 31 s (24 atoms, 80 k-points, light settings) on 16 vCPUs (AMD EPYC), summing to 2.3 min.", "r²SCAN relaxation, 2 runs (6 atoms, spin-polarised): 18 s (294 k-points, 7 steps) and 36 s (672 k-points, 5 steps) on 16 vCPUs (AMD EPYC).", "r²SCAN single point, 4 runs (12 atoms, spin-polarised, light settings): from 23 s (147 k-points) to 3.2 min (160 k-points) on 16 vCPUs (AMD EPYC), summing to 6.3 min.", "r²SCAN single point with band energies (6 atoms, 672 k-points, bands at 484 k-points, spin-polarised): 19 s on 16 vCPUs (AMD EPYC).", "r²SCAN single point with density of states (6 atoms, 168 k-points, 1,344-point k-mesh for the density of states, spin-polarised): 13 s on 16 vCPUs (AMD EPYC).", "r²SCAN+SOC single point with density of states (6 atoms, 168 k-points, 1,344-point k-mesh for the density of states): 40 s on 16 vCPUs (AMD EPYC).", "Together these used 3.1 vCPU-hours."]}}